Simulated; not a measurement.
{"formula": "Cu4AgSb", "space_group": "F-43m", "property": "Mössbauer parameters", "of": {"nucleus": "121Sb"}, "method": {"name": "r²SCAN", "program": "dft", "known_error": "In our tests its isomer shifts missed 16 measured ones by 0.5 mm/s on average, and its quadrupole couplings missed 83 measured ones of various elements, three of them Sb's, by 10% in the median."}, "notes": ["The parameters are for atoms at rest. Velocities are for the γ ray of 37.13 keV.", "The isomer shift is against InSb, from the density at the nucleus by a straight line that is fitted to the measured shifts of 16 sites. In our tests that line put InSb itself at +0.47 mm/s, and not at zero. How well it ranks similar crystals hasn't been tested.", "The values leave out spin–orbit coupling."], "structure": {"cell": {"a": 7.013}, "sites": [["Cu", "16e", 0.6255, 0.6255, 0.6255], ["Ag", "4a", 0, 0, 0], ["Sb", "4c", 0.25, 0.25, 0.25]], "relaxed_in": "r²SCAN", "starting_structure": "a calculated one from the Alexandria database"}, "values": {"sites": {"Sb": {"isomer_shift_mm_per_s": -0.81, "quadrupole_coupling_mm_per_s": 0}}}, "ground_state": {"method": "r²SCAN", "program": "dft", "energy_above_hull_meV_per_atom": 74, "magnetic_order": "none"}, "notes_on_the_results": {"notes": ["By Löwdin's projections, Sb's valence shell holds 1.79 s and 3.84 p electrons. These counts move charge from anions to cations, so they compare only between sites with like neighbours, and to about 0.03 electron. In a few test crystals an s electron was worth about −19 mm/s of shift, and a p electron +1."]}, "run_times": {"this_property": ["r²SCAN single point with electric field gradients, 2 runs (6 atoms): 16 s (13×13×13 k-mesh) and 33 s (17×17×17 k-mesh) on 4 vCPUs (AMD EPYC).", "r²SCAN single point (6 atoms, 1,024 k-points): 14 s on 4 vCPUs (AMD EPYC).", "Together these used 4.2 vCPU-minutes."]}}